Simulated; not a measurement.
{"formula": "LaYNi4In2", "space_group": "Pmm2", "property": "electric field gradients and quadrupole couplings", "method": {"name": "r²SCAN", "program": "our DFT code", "known_error": "In our tests on 74 crystals, 83 quadrupole couplings of various elements lay typically 10% from the measured ones, and within 25% four times in five, though small ones can be far off."}, "notes": ["The gradients are for atoms at rest. Vzz is the tensor's principal value of largest size. A coupling is the size of eQVzz/h, for the isotope's tabulated quadrupole moment Q (Stone, IAEA, INDC(NDS)-0833, 2021). A site's number counts its element's sites in the structure's order.", "Spin–orbit coupling is left out, which can move the gradients at and beside In. In our tests it moved some heavy elements' by next to nothing, and Bi's in Bi₂Se₃ by over half."], "caution": "Some of these results are doubtful; see the notes after them.", "structure": {"cell": {"a": 4.034, "b": 5.179, "c": 7.069}, "sites": [["La", "1a", 0, 0, 0], ["Y", "1b", 0, 0.5, 0.4674], ["Ni", "1a", 0, 0, 0.6242], ["Ni", "1b", 0, 0.5, 0.8476], ["Ni", "2h", 0.5, 0.2597, 0.728], ["In", "1c", 0.5, 0, 0.3945], ["In", "1d", 0.5, 0.5, 0.0886]], "relaxed_in": "r²SCAN", "starting_structure": "a calculated one from the Open Quantum Materials Database"}, "values": {"sites": {"La": {"Vzz_1e21_V_per_m2": -3.82, "asymmetry": 0.02, "isotope": "139La", "quadrupole_coupling_size_MHz": 19.0, "highest_NQR_line_MHz": 4.07}, "Y": {"Vzz_1e21_V_per_m2": 3.43, "asymmetry": 0.04}, "Ni1": {"Vzz_1e21_V_per_m2": 3.67, "asymmetry": 0.45, "isotope": "61Ni", "quadrupole_coupling_size_MHz": 14.4, "highest_NQR_line_MHz": 7.42}, "Ni2": {"Vzz_1e21_V_per_m2": -2.09, "asymmetry": 0.87, "isotope": "61Ni", "quadrupole_coupling_size_MHz": 8.2, "highest_NQR_line_MHz": 4.59}, "Ni3": {"Vzz_1e21_V_per_m2": 2.0, "asymmetry": 0.5, "isotope": "61Ni", "quadrupole_coupling_size_MHz": 7.84, "highest_NQR_line_MHz": 4.08}, "In1": {"Vzz_1e21_V_per_m2": 5.78, "asymmetry": 0.15, "Vzz_axis": "along b", "isotope": "115In", "quadrupole_coupling_size_MHz": 108, "highest_NQR_line_MHz": 18.0}, "In2": {"Vzz_1e21_V_per_m2": 7.6, "asymmetry": 0.28, "Vzz_axis": "along b", "isotope": "115In", "quadrupole_coupling_size_MHz": 142, "highest_NQR_line_MHz": 23.5}}}, "ground_state": {"method": "r²SCAN", "program": "our DFT code", "energy_above_hull_meV_per_atom": 16, "magnetic_order": "none"}, "notes_on_the_results": {"notes": ["By Löwdin's projections, In1's p orbital along the axis of Vzz holds 0.80 electrons, and the two across it 0.82 each on average; In2's p orbital along the axis of Vzz holds 0.71 electrons, and the two across it 0.83 each on average. These counts move charge from anions to cations, so they compare only between sites with like neighbours, and to about 0.03 electron. In our tests an imbalance of under 0.2 electron followed the gradient poorly.", "The gradient at Ni1, Ni2 and Ni3 is less sure than the known error says. In our repeats of gradients over 0.3 × 10²¹ V/m² that passed our other checks, our DFT code's and VASP's sizes differed by over a quarter at 17 of 48 sites of Ni and 12 of 44 of Ir, against 4% of all others.", "At La, Y, Ni1, Ni2 and Ni3, a coarser mesh of k-points may change the gradient by up to a quarter, or by 0.04 × 10²¹ V/m² where it is small.", "Where the asymmetry is near 1, Vzz's sign and axis say little."]}, "run_times": {"this_property": ["Our DFT code, r²SCAN single point with electric field gradients, 2 runs (8 atoms): 37 s (1,296 k-points) and 65 s (2,640 k-points) on 16 vCPUs (AMD EPYC).", "Our DFT code, r²SCAN single point (8 atoms, 600 k-points): 81 s on 4 vCPUs (AMD EPYC).", "Together these used 33 vCPU-minutes."]}}